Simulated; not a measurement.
{"formula": "CeHgF6", "space_group": "Fm-3m", "property": "refractive index and optical absorption", "method": {"name": "r²SCAN by independent particles, moved to HSE06's gap, without excitons, local fields, phonons or spin–orbit coupling", "program": "dft", "known_error": "In our tests on 54 crystals with direct gaps over 1.2 eV, it missed the refractive index measured below the gap by 3% on average, while Abbe numbers were about a quarter too high, and absorption near the edge was often only half the measured."}, "notes": ["If p, d or f levels of Hg form a band edge, spin–orbit coupling mixes them, which can brighten a weak or forbidden transition, though not one that parity forbids. r²SCAN misplaces the f levels of Ce, so the transitions from or to them are unreliable.", "The onsets share the error of HSE06's gap. In our three tests on gaps that end in an empty f level, HSE06 without spin–orbit coupling lay 0 to 1.1 eV above the measured optical gap.", "The remaining notes are on the crystal's structure and ground state.", "The gap of a halide in r²SCAN is typically 25 to 35% too narrow, by our tests.", "With spin–orbit coupling a gap in r²SCAN is usually too narrow, so it needn't be nearer the real one than the gap without."], "caution": "Some of these results are doubtful; see the notes after them.", "values": {"refractive_index_at_long_wavelengths": 1.52, "electronic_permittivity": 2.32, "refractive_index_at_589_nm": 1.55, "abbe_number": 25, "onset_of_direct_absorption_at_1_per_μm_eV": 4.65, "onset_above_band_gap_eV": 0.46, "onset_of_direct_absorption_at_10_per_μm_eV": 4.91, "direct_absorption_at_589_nm_per_μm": 0, "efficiency_of_an_ideal_solar_cell_0.5_μm_thick_by_direct_absorption_percent": 0.0}, "structure": {"cell": {"a": 8.895}, "sites": [["Ce", "4a", 0, 0, 0], ["Hg", "4b", 0.5, 0.5, 0.5], ["F", "24e", 0.2434, 0, 0]], "relaxed_in": "r²SCAN", "starting_structure": "a calculated one from the Alexandria database"}, "ground_state": {"method": "r²SCAN", "program": "dft", "energy_above_hull_meV_per_atom": 81, "magnetic_order": "none"}, "notes_on_the_results": {"notes": ["Every transition is moved up by 1.78 eV, which makes the least direct gap 4.20 eV, as in HSE06. That is also its band gap.", "The transition across r²SCAN's least direct gap, at L, is forbidden or nearly so: its Kane energy 2|p|²/m is under 0.01 eV. No transition at that point up to 3.0 eV higher has a mean Kane energy of 1 eV.", "Direct absorption that is under 1 per μm, but can still matter in a thick piece, begins at the least direct gap of 4.20 eV.", "Up to 11 eV, the mean ε₂, smoothed by 0.1 eV, has 5 peaks, of which the lowest in energy and the most prominent are 3.0 at 5.2 eV, 1.9 at 5.7 eV, 1.7 at 6.9 eV and 1.3 at 9.1 eV.", "Spin–orbit coupling, which is left out, narrows the least direct gap by 0.27 eV, and may move the onsets by as much.", "The remaining notes are on the crystal's structure and ground state.", "The crystal lies 81 meV per atom above another structure of this formula, one from our own calculations in space group Pmn2_1."]}, "run_times": {"this_property": ["HSE06 single point (8 atoms, 4×4×4 k-mesh): 17 s on 16 vCPUs (Intel Xeon).", "r²SCAN single point with independent-particle optics (8 atoms, 5×5×5 k-mesh, 83 bands, k·p interpolation between the k-points): 51 s on 4 vCPUs (Intel Xeon).", "r²SCAN single point with independent-particle optics (8 atoms, 5×5×5 k-mesh, 1 k-point for the optics, 26 empty bands): 9 s on 4 vCPUs (Intel Xeon).", "Together these used 8.5 vCPU-minutes."]}}